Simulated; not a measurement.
{"formula": "Tl2Cu2PuS4", "space_group": "C2/m", "property": "magnetic ground state among collinear orders", "method": {"name": "r²SCAN", "program": "dft", "known_error": "On compounds of Ce, Yb and the actinides in our tests, it told rightly whether a magnet has a net moment or is an antiferromagnet in 29 of 41, and gave moments to 30 of 43 that have no magnetic order."}, "notes": ["The moments are spins alone, and a site's is that within a sphere whose radius is about 0.4 of its atom's shortest bond.", "A label such as S1 counts that element's sites, in the structure's order.", "The values with spin–orbit coupling rest on a further run, with no atom moved and the spins started along c. All the others leave it out. A small change in an actinide's spin doesn't show that the coupling matters little.", "A partly filled 5f shell has several states in r²SCAN, and a calculation can end in one that is up to 0.1 eV per atom above the lowest, with another gap and another ranking of the magnetic orders.", "The moments on plutonium are the spins alone, without the orbital moment, which opposes the spin and is usually as large or larger. The real moments on plutonium, and their order, may be quite different, or they may vanish. With five 5f electrons plutonium's real moment is about 1 μB at most, and with six it is zero, so a larger spin here doesn't mean a larger real moment.", "r²SCAN puts the filled 5f levels of plutonium too high and the empty ones too low, so the real gap may be much wider than r²SCAN's."], "caution": "Some of these results are doubtful; see the notes after them.", "structure": {"cell": {"a": 14.315, "b": 3.941, "c": 7.648, "beta": 109.36}, "sites": [["Tl", "4i", 0.139, 0, 0.5701], ["Cu", "4i", 0.318, 0, 0.0149], ["Pu", "2a", 0, 0, 0], ["S", "4i", 0.1987, 0, 0.1672], ["S", "4i", 0.476, 0, 0.227]], "relaxed_in": "r²SCAN", "starting_structure": "a calculated one from the Alexandria database"}, "values": {"magnetic_order": "antiferromagnetic", "kind_of_order_is_decided_in_this_method": true, "net_moment_μB_per_formula_unit": 0.0, "site_moments_μB": {"Pu": [4.2, -4.2], "S1": [0.06, -0.06]}, "with_spin_orbit": {"sizes_of_spin_moments_μB": {"Pu": 3.95}}, "without_it_on_the_same_k_points": {"sizes_of_spin_moments_μB": {"Pu": 4.2}}, "list_of_orders": [{"order": "the ground state's order (spins opposed in all of the Pu–Pu pairs at 3.95 Å, half at 7.42 Å and all at 7.64 Å)", "energy_meV_per_magnetic_atom": -3.8}, {"order": "spins opposed in all of the Pu–Pu pairs at 3.95 Å, half at 7.42 Å and half at 7.64 Å", "energy_meV_per_magnetic_atom": -3.2}, {"order": "spins opposed in all of the Pu–Pu pairs at 3.95 Å, half at 7.42 Å and none at 7.64 Å", "energy_meV_per_magnetic_atom": -2.3}, {"order": "spins opposed in half of the Pu–Pu pairs at 3.95 Å, 1/4 at 7.42 Å and none at 7.64 Å", "energy_meV_per_magnetic_atom": -1.6}, {"order": "parallel spins", "energy_meV_per_magnetic_atom": 0}]}, "ground_state": {"method": "r²SCAN", "program": "dft", "energy_above_hull_meV_per_atom": 0}, "notes_on_the_results": {"notes": ["A run with spin–orbit coupling can settle in several states, so it was started both afresh and from the saved density of a run without the coupling. The start from the density gives the values with the coupling, since it ended 23 meV per Pu atom below the fresh start, which had a gap of 0.28 eV. These starts can't rule out a still lower state. Each run that read the density was on the DFT code, and its time includes a repeat of the run that saved it.", "By their coarse meshes of k-points, the list's energies can be several meV off.", "Spins are opposed in all of the Pu–Pu pairs at 3.94 Å. The spins form alternating (1 1 −1) layers, 3.5 Å apart.", "This is the lowest state found from eight collinear starts. The list's distances and energies, per Pu, are from rougher runs with fewer k-points, on the structure relaxed from parallel spins. With the two compared states relaxed and with the full k-points, this state lies 4.3 meV per Pu below parallel spins. The list leaves out further states, from +1.1 up."]}}